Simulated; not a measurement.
{"title": "A matched pair for the selective deposition of Ru: RuO₄, with IMe as the inhibitor, on Ru(0001) and on SiOCH", "precursor": "RuO₄ [ruthenium tetroxide]", "inhibitor": "IMe [1,3-dimethylimidazol-2-ylidene]", "co-reactant": "H₂ [hydrogen]", "series": ["Selective deposition: RuO₄ [ruthenium tetroxide], after each inhibitor, on two surfaces. The first is bare Ru(0001), and the second is methylated amorphous SiO₂ (a model of SiOCH), with 2.8 Si–CH₃ and 1.4 OH per nm²"], "method": "Plane-wave PAW DFT, on periodic slabs. Learned potentials quenched any glass and proposed the poses and paths, and r²SCAN+rVV10 refined the lowest, so it gives the structures, bond lengths and charges. The other functionals' energies are single points on those structures, with hybrids only where the slab has a gap. A lower pose or path may exist, and only a few sorts of first reaction were searched. On a layer those were up to three sorts at what is left of the surface, and one attack on the inhibitor.", "known_errors": "Such calculations failed our test of whether they predict a measured selectivity. A kinetic rule, which we fixed beforehand, turned their energies into a call of growth on one surface, on the other, or with no selectivity. It was right for 22 of 50 published cases (44%), where always saying “no selectivity” is right for 25. Of the 25 selective cases it got 6 and had 3 backwards, and it called 9 of the other 25 selective. Where all the functionals agreed it was right for 19 of 38. On 24 further cases it got 11, as does that same guess. This tests the slabs, the energies and that rule together, and says nothing of any one energy's accuracy. The simpler comparisons of rates that are given here weren't tested themselves, and neither they nor the methods' agreement should be read as a forecast of whether or where a film grows. Each surface is one small, ideal patch, which is taken to stay as it is. A rate is that of the most reactive site that was found, however scarce, so a face with few such sites can seem as reactive as one with many. Steps, grain boundaries, dirt, later reactions, the precursor's decomposition in the gas and the growth of nuclei are left out, so a ratio of first steps' rates isn't a film's selectivity. This method's transition states missed our check against measurements: r²SCAN+rVV10 put 18 of 19, mostly of small molecules on silicon and metals, lower against the gas than experiments do, and was off by 0.38 eV on average (76% of their mean size, or 3.7 decades in a rate at 250 °C), and rev-vdW-DF2 by 0.30 eV (59%). A second check judged r²SCAN+rVV10's mean errors by pass marks that we fixed beforehand. Its measurements are mostly of small molecules, and its desorptions mostly of weakly bound ones, near 200 K. The 55 free-energy barriers to desorption from metals were 22% off, mostly too high, which passes, but is no better than guessing one value for all (rev-vdW-DF2 was 30% off, mostly too low, and misses). Without Au and Ag r²SCAN+rVV10's error is 32%, which would miss. The 31 on bare oxides and graphite were 18% off, which passes (rev-vdW-DF2 was 29% off, and misses). The 20 prefactors of desorption were 1.5 decades off, mostly too high, which only just passes, but is no better than guessing one value for all. The 16 free-energy barriers to a first reaction on metals were 26% off, mostly too low, which misses (rev-vdW-DF2 was 26% off, mostly too low, and misses). The 14 free-energy barriers to a layer's decomposition on metals were 51% off, mostly too high, which misses, and is no better than guessing one value for all (rev-vdW-DF2 was 50% off, and misses). The worst was four times too high, in a perfect layer that left its fragments no free site, and 3 more layers gave no value. The 10 chances that a precursor reacts at a collision were 4.2 decades off, too high in 8, which misses, and is no better than guessing one value for all (rev-vdW-DF2 was 4.0 decades off, too high in 8, and misses). About half of those references are our estimates from the dose that saturates a face, whereas the calculation is for its best site. The 12 chances that H₂ or CH₄ reacts at a collision with a metal were 1.6 decades off, too high in 12, which passes (rev-vdW-DF2 was 1.0 decades off, too high in 10, and passes). The 43 full layers' densities were 27% off, which misses. On metals the outcome was right for 42 of 43 molecules that react on heating, and 18 of 27 that leave whole, which misses. Another 5 of its slowest cases hadn't ended. No rate was checked for a precursor of Mo, Ru or Hf, on a native oxide, or for any precursor on a layer. The SiOCH slab may not be in its lowest form. ", "definitions": "Energies are electronic ones, in eV, with no zero-point term. A binding energy, a top and a reaction energy count from the surface and the molecule apart, and are negative where they lie lower. A reaction's top is its highest saddle, or what stands in for one, and its products may lie higher still. Its barrier is that top above the whole molecule's bound state, as it's given. No barrier was searched between that state and the gas or a path's start, so the desorption barrier is taken as the binding's size. A reaction's values are those of the site where its path was followed, and its product may lie lower at another. A table of the fastest reaction's rates takes each method's own fastest at each temperature. But on a layer each reaction's way in from the gas was followed too, and gives the top where it's the harder step. A layer's loss counts from the intact layer, with any co-reactant apart. It's that of one of the better-held molecules, so a weaker one may go sooner, and the last ones later. A method that has no value for it is given r²SCAN+rVV10's in the fates. Those and the uptakes are a freshly dosed layer's, before any co-reactant. A star marks what is bound to the surface, and ·H a molecule or ligand that has taken up a hydrogen.", "rates": {"about": "Rates are by transition-state theory, from each named method's energies on r²SCAN+rVV10's structures, with a value for each temperature. The spread is the range of the methods' logarithms. rev-vdW-DF2 and optB88-vdW are close kin, so their agreement shows little. Gases are ideal, with their translation, rigid rotation, symmetry number and spin. Calculated vibrations are r²SCAN+rVV10's harmonic ones, of the whole molecule and of the surface's light atoms that it engages. A small imaginary one counts as real, and any under 50 cm⁻¹ is raised to that. Vibrations from the clean face are r²SCAN+rVV10's harmonic ones for the same sort of state without the inhibitor, so they leave out any entropy that crowding takes. Estimated vibrations come from a rule of ours, which turns a gas's rigid motions into soft vibrations and is fitted to calculated ones, so their prefactors are only typical ones. On 919 calculated states, most of them outside that fit, it misses the free energy's thermal part by 12% on average (about 13-fold in a rate at 280 °C), and by far more with bulky ligands, so it's shifted to match a like calculated state where there is one. Every site is taken to cover 0.2 nm², to match the calculated one, to ignore its neighbours and to trap each molecule that strikes it while it's empty. Desorption follows from that by detailed balance. “At once” marks a constant over kT/h, about 10¹³ s⁻¹, where this theory fails and no spread is given. A reaction's rate is how fast an unreacted site is converted for good, if that were its only reaction. A product can fall back until its by-product leaves, or until a further step uses it up, which is assumed to take a second. Only the time that a site spends unreacted is counted, so a rate can exceed that step's. A reaction with no barrier, whose product lies below the bound molecule, is taken straight from the gas, with no wait as that molecule, so its rate is an upper limit. A layer's group that leaves as a molecule counts as lost only once it's in the gas. An H atom that splits off an arriving molecule on a metal is assumed not to return. The rate includes the wait for a molecule, so it can't exceed the collisions, and methods that all reach that limit may still differ on the barrier. Tunnelling, other conformers and a weakly bound molecule's free gliding are left out, so the spread isn't the whole error. These are single steps on an ideal face, and not rates of growth.", "celsius": [150, 250, 350], "pressures_Pa": {"precursor": 10, "inhibitor": 100, "co-reactant": 100}}, "surfaces": {"Ru(0001)": {"is": "bare Ru(0001)", "work_function_eV": {"r²SCAN+rVV10": 5.15}}, "SiOCH": {"is": "methylated amorphous SiO₂ (a model of SiOCH), with 2.8 Si–CH₃ and 1.4 OH per nm²", "note": "This is one patch of 1.5 nm² of one glass, whose sites differ from each other and from other patches'. It has strained small rings, and hollows about 5 Å deep. Its methyls are all on top, where a real low-k film also has them inside, and often pores.", "slab's_band_edges_from_the_vacuum_eV": {"r²SCAN+rVV10": {"highest_filled": -7.73, "lowest_empty": -1.43}, "HSE06-D3(BJ)": {"highest_filled": -8.57, "lowest_empty": -1.24}}}}, "precursor_on_the_clean_surfaces": {"Ru(0001)": {"cell": "1.01 nm², 64 atoms before the gas, 3×3 k-points and 540 eV", "doubts": ["Some of these results are doubtful; see the notes after them."], "whole_molecule": {"held_by": "9 bonds between its O and the face's Ru and 1 bond between its Ru and the face's Ru", "shortest_distances_Å": {"its O to the face's Ru": 2.13, "its Ru to the face's Ru": 2.78}, "its_most_stretched_bond": "Ru–O, by 17%", "bader_charge_of_the_bound_molecule_e": -1.9, "binding_energy_eV": {"r²SCAN+rVV10": -4.76, "rev-vdW-DF2": -4.09, "optB88-vdW": -4.15, "spread": "0.67 eV (14%)"}, "vibrations": "calculated", "desorption": {"log10_prefactor_per_second_at_250_C": 16.8, "log10_rate_constant_per_second": {"r²SCAN+rVV10": [-39.2, -28.5, -21.2], "rev-vdW-DF2": [-31.1, -21.9, -15.7], "optB88-vdW": [-31.9, -22.5, -16.2], "spread": [8.1, 6.6, 5.5]}}}, "fastest_reaction_by_r²SCAN+rVV10_at_250_C": {"equation": "RuO₄ → RuO₃* + O*", "doubts": ["Some of these results are doubtful; see the notes after them."], "sort": "scission of its Ru–O bond", "lengths_at_its_top_Å": {"Ru–O, parting": 2.31}, "bader_charge_of_the_gas's_atoms_at_its_end_e": -2.4, "reaction_energy_eV": {"r²SCAN+rVV10": -5.64, "rev-vdW-DF2": -4.83, "optB88-vdW": -4.86, "spread": "0.81 eV (14%)"}, "vibrations": "calculated", "notes_on_the_results": {"doubts": ["One of its bonds parts where no saddle was located, so its saddle is that of another stage.", "Its reaction energy is that of a lower form of the product, to which no way was calculated."]}}, "notes_on_the_results": {"doubts": ["The search for poses also met a reacted state (RuO₄ → RuO₂* + O* + O*) at about -6.7 eV in r²SCAN+rVV10, below the bound molecule and every product on the surface that is given. No path to it is given, so the molecule may be held more firmly than these values and rates suggest.", "One of its paths starts from a minimum at about -5.3 eV in r²SCAN+rVV10, which lies below the bound molecule but wasn't counted as whole. A molecule that settles there is held more firmly, and may face higher barriers, than is given."]}}, "SiOCH": {"cell": "1.45 nm², 109 atoms before the gas, 1×1 k-points and 540 eV", "doubts": ["Some of these results are doubtful; see the notes after them."], "whole_molecule": {"held_by": "1 hydrogen bond between its O and the face's H", "shortest_distances_Å": {"its O to the face's H": 2.04}, "bader_charge_of_the_bound_molecule_e": -0.03, "binding_energy_eV": {"r²SCAN+rVV10": -0.6, "rev-vdW-DF2": -0.48, "optB88-vdW": -0.69, "HSE06-D3(BJ)": -0.7, "ωB97M-V": -0.58, "spread": "0.22 eV (37%)"}, "vibrations": "calculated", "desorption": {"log10_prefactor_per_second_at_250_C": 15.4, "log10_rate_constant_per_second": {"r²SCAN+rVV10": [9.5, 10.7, 11.4], "rev-vdW-DF2": [11.0, 11.9, 12.5], "optB88-vdW": [8.5, 9.8, 10.7], "HSE06-D3(BJ)": [8.4, 9.8, 10.6], "ωB97M-V": [9.8, 10.9, 11.6], "spread": [2.6, 2.1, 1.9]}}}, "fastest_reaction_by_r²SCAN+rVV10_at_250_C": {"equation": "C–H* + RuO₄ → C–(RuO₄·H)*", "doubts": ["Some of these results are doubtful; see the notes after them."], "sort": "addition of the face's C–H to two of its oxo ligands", "lengths_at_its_top_Å": {"C–H, parting": 1.49, "H–O, forming": 1.12, "O–C, forming": 2.27}, "bader_charge_of_the_gas's_atoms_at_its_end_e": -1.21, "reaction_energy_eV": {"r²SCAN+rVV10": -1.36, "rev-vdW-DF2": -1.07, "optB88-vdW": -1.23, "HSE06-D3(BJ)": -2.16, "ωB97M-V": -2.54, "spread": "1.47 eV (108%)"}, "vibrations": "calculated", "log10_prefactor_per_second_at_250_C": 11.5, "notes_on_the_results": {"doubts": ["Its reaction energy is that of a lower form of the product, to which no way was calculated."]}}, "other_reactions": [{"equation": "O–H* + RuO₄ → O–RuO₃(OH)*", "r²SCAN+rVV10": {"reaction_energy_eV": 0.54}, "notes_on_the_results": {"doubts": ["At 250 °C its product mostly falls back."]}}], "notes_on_the_results": {"doubts": ["The search for poses also met a reacted state at about -1.7 eV in r²SCAN+rVV10, below the bound molecule and every product on the surface that is given. No path to it is given, so the molecule may be held more firmly than these values and rates suggest."]}}}, "inhibitor_on_the_clean_surfaces": {"Ru(0001)": {"cell": "1.01 nm², 64 atoms before the gas, 3×3 k-points and 510 eV", "whole_molecule": {"held_by": "2 bonds between its N and the face's Ru and 5 bonds between its C and the face's Ru", "shortest_distances_Å": {"its N to the face's Ru": 2.07, "its C to the face's Ru": 2.12}, "its_most_stretched_bond": "N–C, by 7%", "bader_charge_of_the_bound_molecule_e": -0.5, "binding_energy_eV": {"r²SCAN+rVV10": -3.14, "rev-vdW-DF2": -2.76, "optB88-vdW": -2.58, "spread": "0.56 eV (18%)"}, "vibrations": "calculated", "desorption": {"log10_prefactor_per_second_at_250_C": 19.6, "log10_rate_constant_per_second": {"r²SCAN+rVV10": [-17.5, -10.4, -5.6], "rev-vdW-DF2": [-13.1, -6.8, -2.6], "optB88-vdW": [-11.0, -5.1, -1.1], "spread": [6.5, 5.3, 4.5]}}}, "fastest_reaction_by_r²SCAN+rVV10_at_250_C": {"equation": "IMe → C₅H₇N₂* + H*, by C–H scission", "doubts": ["Some of these results are doubtful; see the notes after them."], "sort": "scission of one of its C–H bonds", "lengths_at_its_top_Å": {"C–H, parting": 1.46}, "bader_charge_of_the_gas's_atoms_at_its_end_e": -0.5, "vibrations": "calculated", "log10_prefactor_per_second_at_250_C": 14.3, "notes_on_the_results": {"doubts": ["By r²SCAN+rVV10 at 250 °C its H could return within a second, so its rate holds only if that H is carried off.", "Its reaction energy is that of a lower form of the product, to which no way was calculated."]}}}, "SiOCH": {"cell": "1.45 nm², 109 atoms before the gas, 1×1 k-points and 540 eV", "whole_molecule": {"held_by": "1 hydrogen bond between its C and the face's H", "shortest_distances_Å": {"its C to the face's H": 1.59}, "bader_charge_of_the_bound_molecule_e": 0.16, "binding_energy_eV": {"r²SCAN+rVV10": -1.26, "rev-vdW-DF2": -1.23, "optB88-vdW": -1.44, "HSE06-D3(BJ)": -1.31, "ωB97M-V": -1.19, "spread": "0.25 eV (20%)"}, "vibrations": "calculated", "desorption": {"log10_prefactor_per_second_at_250_C": 17.2, "log10_rate_constant_per_second": {"r²SCAN+rVV10": [3.9, 6.4, 8.1], "rev-vdW-DF2": [4.1, 6.6, 8.3], "optB88-vdW": [1.7, 4.7, 6.7], "HSE06-D3(BJ)": [3.2, 5.9, 7.7], "ωB97M-V": [4.6, 7.1, 8.7], "spread": [2.9, 2.4, 2.0]}}}, "fastest_reaction_by_r²SCAN+rVV10_at_250_C": {"equation": "O–H* + IMe → O* and (IMe·H)*", "doubts": ["Some of these results are doubtful; see the notes after them."], "sort": "protonation of its carbene by the face's O–H", "lengths_at_its_top_Å": {"O–H, parting": 1.14, "H–C, forming": 1.45}, "bader_charge_of_the_gas's_atoms_at_its_end_e": 0.53, "vibrations": "calculated", "notes_on_the_results": {"doubts": ["By r²SCAN+rVV10 at 250 °C its product mostly falls back, so its rate rests on the assumed further step, and would be higher if that is quicker."]}}}}, "inhibitor_layers": {"Ru(0001)": {"form": "a layer of C₅H₇N₂ from IMe, held by C–Ru bonds (IMe → C₅H₇N₂* + ½ H₂)", "molecules_in_the_cell": 6, "molecules_per_nm2": 3.8, "height_Å": 5.3, "bonds_to_the_face": {"C–Ru": {"for_each_molecule": 2.2, "mean_Å": 2.13}}, "share_of_the_face_hidden_from_above": 0.98, "widest_opening_from_above_Å": 0.9, "widest_opening_with_one_missing_Å": 2.9, "energy_of_adding_the_first_eV": {"r²SCAN+rVV10": -2.67, "rev-vdW-DF2": -2.42, "optB88-vdW": -2.41, "spread": "0.26 eV (10%)"}, "loss_by_H₂": {"equation": "C₅H₇N₂* + H₂ → IMe + H*", "doubts": ["Some of these results are doubtful; see the notes after them."], "note": "In r²SCAN+rVV10 its top is crossed far faster than this, and the rate is set by the escape of what leaves.", "reaction_energy_with_the_by_product_adsorbed_eV": {"r²SCAN+rVV10": -0.37, "rev-vdW-DF2": -0.2, "optB88-vdW": -0.12, "spread": "0.25 eV (68%)"}, "reaction_energy_with_the_by_product_in_the_gas_eV": {"r²SCAN+rVV10": 1.47, "rev-vdW-DF2": 1.31, "optB88-vdW": 1.46, "spread": "0.16 eV (11%)"}, "the_same_with_the_product_settled_to_a_lower_form_which_the_rates_do_not_use_eV": {"r²SCAN+rVV10": 1.34, "rev-vdW-DF2": 1.17, "optB88-vdW": 1.31, "spread": "0.17 eV (13%)"}, "vibrations": "calculated", "notes_on_the_results": {"doubts": ["Its saddle is very loose, or another motion's.", "The layer is crowded, in that its weakest molecule gains 1.6 eV less than a lone one in r²SCAN+rVV10. Any one molecule's loss can relieve that, so a fast loss may only thin the layer."]}}}, "SiOCH": {"form": "a layer of C₅H₉N₂ from IMe, in place of some of the face's H (IMe + H* → C₅H₉N₂*)", "doubts": ["Some of these results are doubtful; see the notes after them."], "molecules_in_the_cell": 1, "molecules_per_nm2": 0.7, "height_Å": 1.5, "share_of_the_face_hidden_from_above": 0.21, "widest_opening_from_above_Å": 9.3, "face's_protons_left_in_the_cell": {"O–H": 1}, "energy_of_adding_the_first_eV": {"r²SCAN+rVV10": -1.6, "rev-vdW-DF2": -1.65, "optB88-vdW": -1.96, "HSE06-D3(BJ)": -1.59, "ωB97M-V": -1.65, "spread": "0.37 eV (23%)"}, "notes_on_the_results": {"doubts": ["By r²SCAN+rVV10 this form wouldn't be taken up in 100 s at 100 Pa and then stay for a second, between 100 and 300 °C, so the layer may not form.", "The layer that we call full hides 21% of the face, not counting the face's own groups, and has an opening 9.3 Å wide. One more molecule can be added, and only our criterion on its energy stops the layer there."]}}}, "precursor_on_a_full_layer": {"Ru(0001)": {"cell": "1.57 nm², with 184 atoms in the slab and its layer, 2×2 k-points and a cutoff of 540 eV", "doubts": ["Some of these results are doubtful; see the notes after them."], "not_searched": ["No further reaction was searched, since in the learned potential the precursor reacts freely with the face itself."], "whole_molecule": {"held_by": "the charge that it has traded with the surface, with no bond or hydrogen bond, going by distances", "shortest_distances_Å": {"its O to an inhibitor's H": 2.08}, "height_of_its_Ru_above_the_undisturbed_layer's_highest_heavy_atom_Å": 1.7, "bader_charge_of_the_bound_molecule_e": -0.98, "binding_energy_eV": {"r²SCAN+rVV10": -2.19, "rev-vdW-DF2": -1.89, "optB88-vdW": -2.1, "spread": "0.30 eV (14%)"}, "vibrations": "estimated", "desorption": {"log10_prefactor_per_second_at_250_C": 15.4, "log10_rate_constant_per_second": {"r²SCAN+rVV10": [-9.4, -4.6, -1.4], "rev-vdW-DF2": [-5.8, -1.7, 1.0], "optB88-vdW": [-8.2, -3.7, -0.7], "spread": [3.6, 2.9, 2.4]}}}, "notes_on_the_results": {"doubts": ["The bound precursor is partly or wholly an ion, with no bond to the face or the layer. Such ions repel, so this binding holds only for about one to a cell, and doesn't show that they would fill the sites. No hybrid checked that transfer of charge, which semilocal functionals tend to overstate."]}}, "SiOCH": {"note": "These take the layer as given, though r²SCAN+rVV10 doesn't show it to stay at 150 or 250 or 350 °C.", "cell": "1.45 nm², with 124 atoms in the slab and its layer, 1×1 k-points and a cutoff of 540 eV", "not_searched": ["The clean face's reaction O–H* + RuO₄ → O–RuO₃(OH)* wasn't searched here."], "whole_molecule": {"held_by": "no bond or hydrogen bond, going by distances", "shortest_distances_Å": {"its Ru to the face's O": 3.2}, "height_of_its_Ru_above_the_undisturbed_layer's_highest_heavy_atom_Å": 0.6, "bader_charge_of_the_bound_molecule_e": -0.06, "binding_energy_eV": {"r²SCAN+rVV10": -0.49, "rev-vdW-DF2": -0.35, "optB88-vdW": -0.53, "HSE06-D3(BJ)": -0.48, "spread": "0.18 eV (37%)"}, "vibrations": "estimated", "desorption": {"log10_prefactor_per_second_at_250_C": 15.4, "log10_rate_constant_per_second": {"r²SCAN+rVV10": [10.9, 11.8, 12.3], "rev-vdW-DF2": [12.6, "at once", "at once"], "optB88-vdW": [10.5, 11.4, 12.0], "HSE06-D3(BJ)": [11.0, 11.9, 12.4], "spread": [2.1, null, null]}}}, "fastest_reaction_by_r²SCAN+rVV10_at_250_C": {"equation": "[C₅H₉N₂]* + RuO₄ → [C₅H₉N₂]O₂RuO₂*, where the inhibitor's group is in square brackets", "doubts": ["Some of these results are doubtful; see the notes after them."], "sort": "an attack across one of the inhibitor's π bonds", "lengths_at_its_top_Å": {"C–O, forming": 1.98}, "reaction_energy_eV": {"r²SCAN+rVV10": -1.15, "rev-vdW-DF2": -0.78, "optB88-vdW": -0.8, "HSE06-D3(BJ)": -1.85, "spread": "1.07 eV (93%)"}, "vibrations": "calculated and estimated", "log10_prefactor_per_second_at_250_C": 11.9, "notes_on_the_results": {"doubts": ["By r²SCAN+rVV10 at 250 °C its product mostly falls back, so its rate rests on the assumed further step, and would be higher if that is quicker.", "Its saddle wasn't followed down to the reactants and the products.", "Its product has a RuC₅H₉N₂O₄ with no bond to the face or the layer. Whether that would stay wasn't calculated."]}}, "other_reactions": [{"equation": "C–H* + RuO₄ → C–(RuO₄·H)*", "doubts": ["Some of these results are doubtful; see the notes after them."], "r²SCAN+rVV10": {"reaction_energy_eV": -0.95}, "notes_on_the_results": {"doubts": ["Its saddle wasn't followed down to the reactants and the products."]}}]}}, "precursor_on_a_layer_with_one_molecule_missing": {"Ru(0001)": {"cell": "1.57 nm², with 170 atoms in the slab and its layer, 2×2 k-points and a cutoff of 540 eV", "not_searched": ["No further reaction was searched, since in the learned potential the precursor reacts freely with the face itself."], "whole_molecule": {"held_by": "bonding of its O to the face's Ru and bonding of its Ru to the face's Ru", "shortest_distances_Å": {"its O to the face's Ru": 1.91}, "height_of_its_Ru_above_the_undisturbed_layer's_highest_heavy_atom_Å": -1.7, "bader_charge_of_the_bound_molecule_e": -2.06, "binding_energy_eV": {"r²SCAN+rVV10": -4.93, "rev-vdW-DF2": -4.18, "optB88-vdW": -4.33, "spread": "0.75 eV (15%)"}, "vibrations": "estimated", "desorption": {"log10_prefactor_per_second_at_250_C": 17.7, "log10_rate_constant_per_second": {"r²SCAN+rVV10": [-40.8, -29.6, -22.0], "rev-vdW-DF2": [-31.9, -22.4, -16.0], "optB88-vdW": [-33.6, -23.8, -17.1], "spread": [8.9, 7.2, 6.0]}}}, "fastest_reaction_by_r²SCAN+rVV10_at_250_C": {"equation": "RuO₄ → its products* (Ru–O parted)", "doubts": ["Some of these results are doubtful; see the notes after them."], "sort": "the reaction of a pose as DFT relaxed it", "reaction_energy_eV": {"r²SCAN+rVV10": -5.83, "rev-vdW-DF2": -5.11, "optB88-vdW": -5.18, "spread": "0.72 eV (12%)"}, "vibrations": "estimated", "notes_on_the_results": {"doubts": ["No barrier was found on the path to its product, so its rate is an upper limit.", "That nothing hinders its way from the gas is the learned potential's finding alone."]}}, "other_reactions": [{"doubts": ["Some of these results are doubtful; see the notes after them."], "r²SCAN+rVV10": {"reaction_energy_eV": -5.74}, "notes_on_the_results": {"doubts": ["Its top is a constrained structure, and no saddle.", "Its top is a structure with its reacting bonds held near the proposed lengths, since DFT's own scan from there met no smooth crest (a tenth of such scans rose by over 0.2 eV and then fell).", "Other bonds changed too, or an inhibitor was pushed up, and the energies include that."]}}]}, "SiOCH": "The cell holds one molecule, so this is the clean surface."}, "comparison": {"about": "These are calculated steps on ideal slabs, and no forecast of whether or where a film grows, even where the methods agree. A rule that we built on such steps called 22 of 50 published cases of selective deposition rightly (44%), where always saying “no selectivity” gets 25. What follows comes from the same states as the rates above. The precursor's uptake is how often an empty site gains it for at least a second. Where the bound molecule stays that long, every collision is assumed to count, less any that a calculated saddle before that state turns back. Otherwise it's the collisions times the chance of its likeliest reaction that leaves its central atom there. It has a range where a product can fall back or carry that atom off, or where the whole molecule, if it ignored its neighbours, would fill most sites but leaves within a second, as the further step that uses that state up takes a second or no time. Where r²SCAN+rVV10 has a by-product leave within that second, its calculated exit is the further step, and gives no range. By our own criterion the inhibitor stays where a lone molecule takes the layer's form within 100 s at 100 Pa, and then can't return to the gas within a second. A form that loses an H to a metal, or an acidic one to a bare metallic nitride's N or a metal's adsorbed O (whose hop to the metal is assumed), stays instead unless it's over 0.2 eV uphill in free energy, with that H adsorbed or gone as H₂ at 0.1 Pa, and always where we lack the H's energy. The layer is then taken to be complete, unless heat removes one of its molecules, or takes one over the top of a scission on a metal (other than a β hydrogen's), within a second, which may only thin it, and the precursor then has no rate. Nor has it where a form that wouldn't last crosses such a top, or loses one of two fragments other than H, sooner than it returns to the gas. Otherwise, where no form stays the surface is taken to be clean, though a few molecules may still break there, and where only another form does, whose layer wasn't calculated, the precursor has no rate. A layer is full by our own cut-off on what a further molecule gains, and a missing molecule's site is as it was before the inhibitor came. Further bonds, cross-links and reactions of a molecule's leftover ligands are left out, and only a few sorts of loss were searched. A form that has given off a by-product is assumed not to return, though on a hydroxylated oxide it might, by taking a neighbouring OH's proton.", "the_inhibitor's_fate": {"Ru(0001)": {"note": "These leave out its decomposition, which has no calculated rate.", "r²SCAN+rVV10": ["stays unless it decomposes", "stays unless it decomposes", "stays unless it decomposes"], "rev-vdW-DF2": ["stays unless it decomposes", "stays unless it decomposes", "stays unless it decomposes"], "optB88-vdW": ["stays unless it decomposes", "stays unless it decomposes", "stays unless it decomposes"]}, "SiOCH": {"note": "These leave out its decomposition, which has no calculated rate.", "r²SCAN+rVV10": ["doesn't stay", "doesn't stay", "doesn't stay"], "rev-vdW-DF2": ["has no known fate (its layer's energies and a lone molecule's disagree)", "doesn't stay", "doesn't stay"], "optB88-vdW": ["stays", "doesn't stay", "doesn't stay"], "HSE06-D3(BJ)": ["doesn't stay", "doesn't stay", "doesn't stay"], "ωB97M-V": ["has no known fate (its layer's energies and a lone molecule's disagree)", "doesn't stay", "doesn't stay"]}}, "log10_of_the_precursor's_uptake_on_Ru(0001)_over_that_on_SiOCH": {"without the inhibitor": {"r²SCAN+rVV10": [13.2, 11.5, 10.2], "rev-vdW-DF2": [13.8, 11.9, 10.6], "optB88-vdW": [12.0, 10.5, 9.5], "spread": [1.8, 1.4, 1.1]}}, "at_250_C": {"the inhibitor": "By r²SCAN+rVV10, on Ru(0001) the inhibitor stays unless it decomposes, and on SiOCH it doesn't stay. On Ru(0001) no rate is given for the layer's loss by heat. The film's own surface is like Ru(0001), so in this model further doses of the inhibitor would fare on the film as they do there.", "without the inhibitor": "By r²SCAN+rVV10, on Ru(0001) the precursor binds by 4.8 eV and stays, and is assumed to be taken up at every collision, which is an upper limit, as any barrier on its way in is left out. On SiOCH the precursor is taken up by reacting (C–H* + RuO₄ → C–(RuO₄·H)*), at about 10^-7 s⁻¹. On SiOCH a reaction whose path wasn't found could be faster. Its calculated uptake is at least tenfold faster on Ru(0001) by all 3 methods."}}, "run_times": {"about": "Measured hours of all the calculations that this pair draws on, most of which other records share. A card is a GPU.", "programs": ["dft", "dft", "PET-MAD-S 1.6.0", "simple-dftd3 1.7"], "r²SCAN+rVV10": {"core_hours": 1233.03}, "rev-vdW-DF2": {"core_hours": 224.11}, "optB88-vdW": {"core_hours": 257.7}, "HSE06-D3(BJ)": {"core_hours": 19.4, "card_hours": 0.08}, "ωB97M-V": {"core_hours": 2.67, "card_hours": 0.17}, "searches, and other runs": {"core_hours": 309.75, "card_hours": 0.17}}}